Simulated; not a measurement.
{"material": "monolayer ZrS₂ on Bi(0001)", "family": "contacts to monolayer semiconductors", "design": {"channel": "ZrS2", "contact": "Bi", "face": null}, "system": "monolayer ZrS₂ on Bi(0001)", "channel": "ZrS₂", "contact": "Bi", "contact_structure": "arsenic type", "contact_face": "(0001)", "method": "One unstrained sheet on a slab of the contact, relaxed in r²SCAN+rVV10 by our DFT code, with 0.1 eV of Gaussian smearing, from a structure that the learned potential PET-MAD had chosen and relaxed. The free sheet's HSE06 band edges, with spin–orbit shifts from r²SCAN in VASP, are placed by the electrostatic potential at the sheet's innermost atoms. The values are the cells' weighted mean.", "check_against_measurements": {"summary": "Against published spectra of 18 monolayers on clean conductors (such as those of Bruix et al.), hole barriers were 0.20 eV off (root mean square, and 0.64 at worst), and the change from one channel to another 0.13 eV off, while three monolayer transistors' electron barriers (Xing et al. and Liu et al.) were 0.16 to 0.63 eV under the calculated ones. The change from one contact to another is much less sure: in those spectra it was 0.23 eV off, no better than predicting no change (0.20), and in devices, mostly of thicker flakes that were calculated as one sheet, it was 0.34 eV off against 0.42, a gain that rests on one laboratory's series, with only 5 of 14 large calculated changes measured at half their size or more. One more measured contact gave no result, as its relaxation didn't settle. A later comparison, with one spectrum each of MoSSe, WSSe, PtTe₂, phosphorene, arsenene and PbI₂ (such as that of Sakano et al.), was worse: their hole barriers were 0.38 eV off (0.73 for phosphorene), and a change of channel 0.41 eV, against 0.73 for predicting none. Beyond those, only the dichalcogenides of Mo and W, PtSe₂, InSe and GaSe were compared. The other properties, the metallic compounds and most of the other contacts weren't.", "properties": {"electron barrier": {"bar": "missed, with an error of 0.23 eV in a change of contact in spectra, against 0.20 for predicting no change, though it met the bar in devices and, over all the spectra, for a change of channel", "least_change_taken_as_resolved": "0.45 eV"}, "hole barrier": {"bar": "missed, with an error of 0.23 eV in a change of contact in spectra, against 0.20 for predicting no change, though it met the bar in devices and, over all the spectra, for a change of channel", "least_change_taken_as_resolved": "0.45 eV"}}, "failed": {"a barrier's change between two contacts, against spectra": "an error in a change of 0.23 eV, against a bar of 0.40 and 0.20 for predicting no change, though it beat that against devices"}}, "limits": "This is an ideal, clean and static contact to an undoped sheet, unlike a metal that is evaporated straight onto one. The free sheet's edges are moved rigidly, which leaves out the contact's screening of the gap and the mixing of their states. Barriers read from transistors can be far lower. Only pure Fe, Co and Ni have spin, and no charge density wave is looked for, though a contact's free top layer can relax into one. The sheet can shift one thin slab's work function by up to about 0.3 eV.", "definitions": "The electron barrier is the sheet's conduction edge less the Fermi level, and the hole barrier the Fermi level less its valence edge. The spacing is between the two facing planes of atoms. The work of separation parts the two without letting either relax.", "free_sheet": {"structure": "1T", "lattice_A": [3.678, 3.678], "ionisation_energy_eV": 7.059, "electron_affinity_eV": 5.073}, "values": {"electron_barrier_eV": 0.247, "hole_barrier_eV": 1.74, "work_function_of_slab_underside_eV": 4.038, "vacuum_level_change_on_adding_sheet_eV": 1.212, "rigid_work_of_separation_J_per_m2": 0.341, "spacing_between_outer_planes_A": 3.084}, "cells": [{"contact_thickness": "6 planes", "contact_strains": [-0.0219, -0.0219], "area_A2": 152.31, "weight": 0.5, "values": {"electron_barrier_eV": 0.246, "hole_barrier_eV": 1.74, "work_function_of_slab_underside_eV": 4.065, "vacuum_level_change_on_adding_sheet_eV": 1.186, "rigid_work_of_separation_J_per_m2": 0.334, "spacing_between_outer_planes_A": 3.092}, "largest_force_eV_per_A": 0.003, "structure_from_learned_potential": {"cell_A": [[-3.678, 12.741, 0.0], [-9.195, -9.556, 0.0], [0.0, 0.0, 30.322]], "symbols": ["Zr", "S", "S", "Zr", "S", "S", "Zr", "S", "S", "Zr", "S", "S", "Zr", "S", "S", "Zr", "S", "S", "Zr", "S", "S", "Zr", "S", "S", "Zr", "S", "S", "Zr", "S", "S", "Zr", "S", "S", "Zr", "S", "S", "Zr", "S", "S", "Bi", "Bi", "Bi", "Bi", "Bi", "Bi", "Bi", "Bi", "Bi", "Bi", "Bi", "Bi", "Bi", "Bi", "Bi", "Bi", "Bi", "Bi", "Bi", "Bi", "Bi", "Bi", "Bi", "Bi", "Bi", "Bi", "Bi", "Bi", "Bi", "Bi", "Bi", "Bi", "Bi", "Bi", "Bi", "Bi", "Bi", "Bi", "Bi", "Bi", "Bi", "Bi", "Bi", "Bi", "Bi", "Bi", "Bi", "Bi", "Bi", "Bi", "Bi", "Bi", "Bi", "Bi"], "positions_A": [[-11.657, 1.198, 21.916], [-11.654, 3.363, 23.264], [-9.85, 2.229, 20.389], [-13.499, 4.381, 21.812], [-13.474, 6.508, 23.234], [-11.666, 5.434, 20.318], [-15.332, 7.563, 21.837], [-15.321, 9.663, 23.308], [-13.504, 8.668, 20.374], [-9.818, 4.379, 21.794], [-9.821, 6.506, 23.212], [-7.968, 5.431, 20.323], [-11.654, 7.565, 21.78], [-11.618, 9.668, 23.249], [-9.806, 8.633, 20.314], [-13.487, 10.751, 21.896], [-13.468, 12.887, 23.309], [-11.685, 11.82, 20.382], [-7.977, 7.561, 21.795], [-7.994, 9.674, 23.242], [-6.095, 8.614, 20.399], [-9.811, 10.752, 21.8], [-9.8, 12.871, 23.236], [-7.96, 11.798, 20.341], [-11.652, 13.937, 21.837], [-11.662, 16.074, 23.238], [-9.826, 14.995, 20.337], [-4.299, 7.559, 21.915], [-4.32, 9.698, 23.322], [-2.464, 8.631, 20.473], [-6.14, 10.749, 21.855], [-6.146, 12.893, 23.246], [-4.291, 11.778, 20.406], [-7.976, 13.934, 21.794], [-7.983, 16.048, 23.239], [-6.131, 15.007, 20.338], [-9.815, 17.114, 21.809], [-9.853, 19.222, 23.264], [-7.956, 18.211, 20.394], [-2.457, 8.491, 17.239], [-5.542, 5.329, 17.264], [-1.257, 4.214, 17.278], [-8.542, 2.122, 17.27], [-4.298, 1.072, 17.256], [0.022, 0.014, 17.264], [-7.363, -2.136, 17.276], [-6.759, 9.61, 17.263], [-9.806, 6.382, 17.308], [-10.378, 3.906, 15.638], [-4.297, 10.285, 15.611], [-9.181, -0.354, 15.618], [-7.381, 7.123, 15.632], [-3.08, 5.993, 15.617], [-7.993, -4.63, 15.644], [-6.113, 2.852, 15.598], [-1.841, 1.745, 15.604], [-4.94, -1.392, 15.602], [-11.034, 1.416, 12.988], [-4.904, 7.786, 12.988], [-9.808, -2.831, 12.988], [-7.969, 4.601, 12.988], [-3.678, 3.539, 12.988], [-8.582, -7.078, 12.988], [-6.743, 0.354, 12.988], [-2.452, -0.708, 12.988], [-5.517, -3.893, 12.988], [-6.13, -6.371, 11.334], [-9.195, -9.556, 11.334], [-8.582, 2.124, 11.334], [-3.065, -3.185, 11.334], [-2.452, 8.494, 11.334], [-7.356, -2.124, 11.334], [-5.517, 5.309, 11.334], [-1.226, 4.247, 11.334], [-4.291, 1.062, 11.334], [-10.421, 3.893, 8.66], [-4.291, 10.264, 8.66], [-9.195, -0.354, 8.66], [-7.356, 7.078, 8.66], [-3.065, 6.017, 8.66], [-7.969, -4.601, 8.66], [-6.13, 2.831, 8.66], [-1.839, 1.77, 8.66], [-4.904, -1.416, 8.66], [-5.517, -3.893, 7.0], [-8.582, -7.078, 7.0], [-7.969, 4.601, 7.0], [-2.452, -0.708, 7.0], [-11.034, 1.416, 7.0], [-6.743, 0.354, 7.0], [-4.904, 7.786, 7.0], [-9.808, -2.831, 7.0], [-3.678, 3.539, 7.0]]}, "structure_after_dft": {"cell_A": [[-3.678, 12.741, 0.0], [-9.195, -9.556, 0.0], [0.0, 0.0, 30.322]], "symbols": ["Zr", "S", "S", "Zr", "S", "S", "Zr", "S", "S", "Zr", "S", "S", "Zr", "S", "S", "Zr", "S", "S", "Zr", "S", "S", "Zr", "S", "S", "Zr", "S", "S", "Zr", "S", "S", "Zr", "S", "S", "Zr", "S", "S", "Zr", "S", "S", "Bi", "Bi", "Bi", "Bi", "Bi", "Bi", "Bi", "Bi", "Bi", "Bi", "Bi", "Bi", "Bi", "Bi", "Bi", "Bi", "Bi", "Bi", "Bi", "Bi", "Bi", "Bi", "Bi", "Bi", "Bi", "Bi", "Bi", "Bi", "Bi", "Bi", "Bi", "Bi", "Bi", "Bi", "Bi", "Bi", "Bi", "Bi", "Bi", "Bi", "Bi", "Bi", "Bi", "Bi", "Bi", "Bi", "Bi", "Bi", "Bi", "Bi", "Bi", "Bi", "Bi", "Bi"], "positions_A": [[-11.658, 1.2, 21.878], [-11.655, 3.365, 23.232], [-9.855, 2.235, 20.343], [-13.496, 4.384, 21.766], [-13.471, 6.504, 23.198], [-11.661, 5.438, 20.269], [-15.323, 7.566, 21.793], [-15.315, 9.66, 23.28], [-13.495, 8.673, 20.33], [-9.818, 4.384, 21.752], [-9.818, 6.505, 23.184], [-7.97, 5.44, 20.275], [-11.647, 7.57, 21.74], [-11.614, 9.671, 23.218], [-9.804, 8.629, 20.266], [-13.483, 10.757, 21.861], [-13.463, 12.894, 23.279], [-11.688, 11.822, 20.337], [-7.974, 7.559, 21.758], [-7.996, 9.676, 23.207], [-6.093, 8.611, 20.357], [-9.809, 10.753, 21.755], [-9.794, 12.878, 23.186], [-7.958, 11.787, 20.286], [-11.652, 13.944, 21.792], [-11.655, 16.078, 23.199], [-9.833, 15.004, 20.279], [-4.293, 7.56, 21.88], [-4.322, 9.698, 23.295], [-2.461, 8.634, 20.435], [-6.14, 10.747, 21.815], [-6.151, 12.896, 23.199], [-4.287, 11.774, 20.361], [-7.974, 13.937, 21.728], [-7.978, 16.042, 23.189], [-6.119, 15.014, 20.281], [-9.812, 17.118, 21.762], [-9.847, 19.218, 23.233], [-7.948, 18.22, 20.349], [-2.454, 8.483, 17.19], [-5.55, 5.312, 17.224], [-1.249, 4.202, 17.235], [-8.53, 2.117, 17.226], [-4.293, 1.067, 17.223], [0.032, 0.025, 17.225], [-7.357, -2.154, 17.232], [-6.771, 9.606, 17.227], [-9.805, 6.378, 17.274], [-10.37, 3.906, 15.588], [-4.301, 10.29, 15.578], [-9.172, -0.36, 15.571], [-7.38, 7.115, 15.588], [-3.082, 5.981, 15.572], [-7.986, -4.638, 15.589], [-6.106, 2.839, 15.54], [-1.842, 1.742, 15.55], [-4.936, -1.393, 15.55], [-11.034, 1.416, 13.005], [-4.904, 7.786, 13.005], [-9.808, -2.831, 13.005], [-7.969, 4.601, 13.005], [-3.678, 3.539, 13.005], [-8.582, -7.078, 13.005], [-6.743, 0.354, 13.005], [-2.452, -0.708, 13.005], [-5.517, -3.893, 13.005], [-6.13, -6.371, 11.36], [-9.195, -9.556, 11.36], [-8.582, 2.124, 11.36], [-3.065, -3.185, 11.36], [-2.452, 8.494, 11.36], [-7.356, -2.124, 11.36], [-5.517, 5.309, 11.36], [-1.226, 4.247, 11.36], [-4.291, 1.062, 11.36], [-10.421, 3.893, 8.775], [-4.291, 10.264, 8.775], [-9.195, -0.354, 8.775], [-7.356, 7.078, 8.775], [-3.065, 6.017, 8.775], [-7.969, -4.601, 8.775], [-6.13, 2.831, 8.775], [-1.839, 1.77, 8.775], [-4.904, -1.416, 8.775], [-5.517, -3.893, 7.122], [-8.582, -7.078, 7.122], [-7.969, 4.601, 7.122], [-2.452, -0.708, 7.122], [-11.034, 1.416, 7.122], [-6.743, 0.354, 7.122], [-4.904, 7.786, 7.122], [-9.808, -2.831, 7.122], [-3.678, 3.539, 7.122]]}}, {"contact_thickness": "8 planes", "contact_strains": [-0.0219, -0.0219], "area_A2": 152.31, "weight": 0.5, "values": {"electron_barrier_eV": 0.247, "hole_barrier_eV": 1.739, "work_function_of_slab_underside_eV": 4.012, "vacuum_level_change_on_adding_sheet_eV": 1.238, "rigid_work_of_separation_J_per_m2": 0.348, "spacing_between_outer_planes_A": 3.076}, "largest_force_eV_per_A": 0.004, "structure_from_learned_potential": {"cell_A": [[-3.678, 12.741, 0.0], [-9.195, -9.556, 0.0], [0.0, 0.0, 34.591]], "symbols": ["Zr", "S", "S", "Zr", "S", "S", "Zr", "S", "S", "Zr", "S", "S", "Zr", "S", "S", "Zr", "S", "S", "Zr", "S", "S", "Zr", "S", "S", "Zr", "S", "S", "Zr", "S", "S", "Zr", "S", "S", "Zr", "S", "S", "Zr", "S", "S", "Bi", "Bi", "Bi", "Bi", "Bi", "Bi", "Bi", "Bi", "Bi", "Bi", "Bi", "Bi", "Bi", "Bi", "Bi", "Bi", "Bi", "Bi", "Bi", "Bi", "Bi", "Bi", "Bi", "Bi", "Bi", "Bi", "Bi", "Bi", "Bi", "Bi", "Bi", "Bi", "Bi", "Bi", "Bi", "Bi", "Bi", "Bi", "Bi", "Bi", "Bi", "Bi", "Bi", "Bi", "Bi", "Bi", "Bi", "Bi", "Bi", "Bi", "Bi", "Bi", "Bi", "Bi", "Bi", "Bi", "Bi", "Bi", "Bi", "Bi", "Bi", "Bi", "Bi", "Bi", "Bi", "Bi", "Bi", "Bi", "Bi", "Bi", "Bi", "Bi"], "positions_A": [[-11.657, 1.152, 26.188], [-11.655, 3.318, 27.536], [-9.848, 2.182, 24.664], [-13.499, 4.338, 26.084], [-13.472, 6.462, 27.509], [-11.665, 5.392, 24.593], [-15.329, 7.516, 26.112], [-15.32, 9.617, 27.583], [-13.5, 8.623, 24.653], [-9.818, 4.333, 26.066], [-9.817, 6.459, 27.486], [-7.966, 5.383, 24.596], [-11.65, 7.521, 26.057], [-11.612, 9.624, 27.526], [-9.803, 8.589, 24.59], [-13.483, 10.706, 26.174], [-13.466, 12.844, 27.583], [-11.681, 11.775, 24.66], [-7.973, 7.512, 26.067], [-7.988, 9.627, 27.513], [-6.092, 8.566, 24.669], [-9.805, 10.706, 26.075], [-9.796, 12.826, 27.512], [-7.959, 11.754, 24.612], [-11.649, 13.891, 26.112], [-11.661, 16.029, 27.512], [-9.824, 14.948, 24.61], [-4.296, 7.511, 26.186], [-4.321, 9.651, 27.591], [-2.46, 8.584, 24.747], [-6.138, 10.702, 26.123], [-6.144, 12.846, 27.518], [-4.288, 11.734, 24.676], [-7.974, 13.889, 26.069], [-7.981, 16.001, 27.514], [-6.13, 14.963, 24.611], [-9.813, 17.065, 26.083], [-9.85, 19.174, 27.536], [-7.953, 18.161, 24.668], [-2.454, 8.495, 21.512], [-5.544, 5.325, 21.542], [-1.251, 4.212, 21.548], [-8.539, 2.132, 21.545], [-4.3, 1.073, 21.533], [0.017, 0.027, 21.54], [-7.355, -2.138, 21.548], [-6.77, 9.61, 21.541], [-9.808, 6.384, 21.575], [-10.382, 3.906, 19.906], [-4.304, 10.291, 19.895], [-9.174, -0.348, 19.896], [-7.379, 7.121, 19.904], [-3.081, 5.993, 19.894], [-7.992, -4.626, 19.908], [-6.11, 2.852, 19.867], [-1.849, 1.747, 19.87], [-4.938, -1.388, 19.869], [-11.034, 1.416, 17.27], [-4.904, 7.786, 17.27], [-9.808, -2.831, 17.27], [-7.969, 4.601, 17.27], [-3.678, 3.539, 17.27], [-8.582, -7.078, 17.27], [-6.743, 0.354, 17.27], [-2.452, -0.708, 17.27], [-5.517, -3.893, 17.27], [-6.13, -6.371, 15.617], [-9.195, -9.556, 15.617], [-8.582, 2.124, 15.617], [-3.065, -3.185, 15.617], [-2.452, 8.494, 15.617], [-7.356, -2.124, 15.617], [-5.517, 5.309, 15.617], [-1.226, 4.247, 15.617], [-4.291, 1.062, 15.617], [-10.421, 3.893, 12.982], [-4.291, 10.264, 12.982], [-9.195, -0.354, 12.982], [-7.356, 7.078, 12.982], [-3.065, 6.017, 12.982], [-7.969, -4.601, 12.982], [-6.13, 2.831, 12.982], [-1.839, 1.77, 12.982], [-4.904, -1.416, 12.982], [-5.517, -3.893, 11.33], [-8.582, -7.078, 11.33], [-7.969, 4.601, 11.33], [-2.452, -0.708, 11.33], [-11.034, 1.416, 11.33], [-6.743, 0.354, 11.33], [-4.904, 7.786, 11.33], [-9.808, -2.831, 11.33], [-3.678, 3.539, 11.33], [-6.13, -6.371, 8.662], [-9.195, -9.556, 8.662], [-8.582, 2.124, 8.662], [-3.065, -3.185, 8.662], [-2.452, 8.494, 8.662], [-7.356, -2.124, 8.662], [-5.517, 5.309, 8.662], [-1.226, 4.247, 8.662], [-4.291, 1.062, 8.662], [-4.904, -1.416, 7.0], [-7.969, -4.601, 7.0], [-7.356, 7.078, 7.0], [-1.839, 1.77, 7.0], [-10.421, 3.893, 7.0], [-6.13, 2.831, 7.0], [-4.291, 10.264, 7.0], [-9.195, -0.354, 7.0], [-3.065, 6.017, 7.0]]}, "structure_after_dft": {"cell_A": [[-3.678, 12.741, 0.0], [-9.195, -9.556, 0.0], [0.0, 0.0, 34.591]], "symbols": ["Zr", "S", "S", "Zr", "S", "S", "Zr", "S", "S", "Zr", "S", "S", "Zr", "S", "S", "Zr", "S", "S", "Zr", "S", "S", "Zr", "S", "S", "Zr", "S", "S", "Zr", "S", "S", "Zr", "S", "S", "Zr", "S", "S", "Zr", "S", "S", "Bi", "Bi", "Bi", "Bi", "Bi", "Bi", "Bi", "Bi", "Bi", "Bi", "Bi", "Bi", "Bi", "Bi", "Bi", "Bi", "Bi", "Bi", "Bi", "Bi", "Bi", "Bi", "Bi", "Bi", "Bi", "Bi", "Bi", "Bi", "Bi", "Bi", "Bi", "Bi", "Bi", "Bi", "Bi", "Bi", "Bi", "Bi", "Bi", "Bi", "Bi", "Bi", "Bi", "Bi", "Bi", "Bi", "Bi", "Bi", "Bi", "Bi", "Bi", "Bi", "Bi", "Bi", "Bi", "Bi", "Bi", "Bi", "Bi", "Bi", "Bi", "Bi", "Bi", "Bi", "Bi", "Bi", "Bi", "Bi", "Bi", "Bi", "Bi", "Bi"], "positions_A": [[-11.656, 1.154, 26.093], [-11.652, 3.32, 27.444], [-9.851, 2.188, 24.556], [-13.492, 4.339, 25.978], [-13.467, 6.457, 27.412], [-11.658, 5.394, 24.48], [-15.32, 7.52, 26.01], [-15.314, 9.614, 27.497], [-13.492, 8.629, 24.547], [-9.816, 4.339, 25.964], [-9.813, 6.46, 27.396], [-7.967, 5.393, 24.484], [-11.644, 7.524, 25.956], [-11.61, 9.625, 27.434], [-9.802, 8.586, 24.478], [-13.48, 10.712, 26.08], [-13.462, 12.85, 27.496], [-11.687, 11.778, 24.554], [-7.971, 7.514, 25.967], [-7.991, 9.63, 27.419], [-6.089, 8.564, 24.566], [-9.806, 10.708, 25.97], [-9.79, 12.832, 27.402], [-7.957, 11.743, 24.497], [-11.649, 13.899, 26.009], [-11.653, 16.034, 27.414], [-9.831, 14.958, 24.492], [-4.29, 7.513, 26.094], [-4.32, 9.652, 27.506], [-2.457, 8.587, 24.65], [-6.137, 10.701, 26.024], [-6.147, 12.849, 27.41], [-4.283, 11.728, 24.57], [-7.971, 13.892, 25.944], [-7.976, 15.996, 27.404], [-6.117, 14.97, 24.494], [-9.809, 17.072, 25.976], [-9.846, 19.173, 27.445], [-7.944, 18.172, 24.563], [-2.454, 8.487, 21.417], [-5.551, 5.314, 21.454], [-1.252, 4.201, 21.463], [-8.529, 2.118, 21.456], [-4.293, 1.065, 21.452], [0.031, 0.024, 21.454], [-7.355, -2.156, 21.46], [-6.77, 9.607, 21.457], [-9.806, 6.376, 21.504], [-10.37, 3.904, 19.817], [-4.302, 10.291, 19.804], [-9.169, -0.36, 19.8], [-7.382, 7.116, 19.817], [-3.083, 5.984, 19.801], [-7.987, -4.642, 19.818], [-6.104, 2.84, 19.769], [-1.843, 1.74, 19.776], [-4.935, -1.394, 19.776], [-11.034, 1.416, 17.257], [-4.904, 7.786, 17.257], [-9.808, -2.831, 17.257], [-7.969, 4.601, 17.257], [-3.678, 3.539, 17.257], [-8.582, -7.078, 17.257], [-6.743, 0.354, 17.257], [-2.452, -0.708, 17.257], [-5.517, -3.893, 17.257], [-6.13, -6.371, 15.606], [-9.195, -9.556, 15.606], [-8.582, 2.124, 15.606], [-3.065, -3.185, 15.606], [-2.452, 8.494, 15.606], [-7.356, -2.124, 15.606], [-5.517, 5.309, 15.606], [-1.226, 4.247, 15.606], [-4.291, 1.062, 15.606], [-10.421, 3.893, 13.089], [-4.291, 10.264, 13.089], [-9.195, -0.354, 13.089], [-7.356, 7.078, 13.089], [-3.065, 6.017, 13.089], [-7.969, -4.601, 13.089], [-6.13, 2.831, 13.089], [-1.839, 1.77, 13.089], [-4.904, -1.416, 13.089], [-5.517, -3.893, 11.441], [-8.582, -7.078, 11.441], [-7.969, 4.601, 11.441], [-2.452, -0.708, 11.441], [-11.034, 1.416, 11.441], [-6.743, 0.354, 11.441], [-4.904, 7.786, 11.441], [-9.808, -2.831, 11.441], [-3.678, 3.539, 11.441], [-6.13, -6.371, 8.878], [-9.195, -9.556, 8.878], [-8.582, 2.124, 8.878], [-3.065, -3.185, 8.878], [-2.452, 8.494, 8.878], [-7.356, -2.124, 8.878], [-5.517, 5.309, 8.878], [-1.226, 4.247, 8.878], [-4.291, 1.062, 8.878], [-4.904, -1.416, 7.224], [-7.969, -4.601, 7.224], [-7.356, 7.078, 7.224], [-1.839, 1.77, 7.224], [-10.421, 3.893, 7.224], [-6.13, 2.831, 7.224], [-4.291, 10.264, 7.224], [-9.195, -0.354, 7.224], [-3.065, 6.017, 7.224]]}}], "notes_on_the_results": {"notes": ["in the slab's own method the sheet's conduction edge lies at +0.05 eV from the Fermi level, so with 0.1 eV of smearing electrons enter that band and hold the Fermi level there; the electron barrier uses HSE06's edge with its spin–orbit shift, which lies at +0.19 eV from that one"]}, "run_times": ["starting structure from the learned potential PET-MAD, 2 runs (93 to 111 atoms): 17 to 31 s each on 16 vCPUs (AMD EPYC).", "r²SCAN+rVV10 relaxation in our DFT code (93 atoms): 2,107 s on 16 vCPUs (Intel Xeon).", "r²SCAN+rVV10 single point in our DFT code, 2 runs (93 to 111 atoms): 126 to 207 s each on 60 vCPUs (AMD EPYC).", "r²SCAN+rVV10 single points on the whole and its two parts in our DFT code (93 atoms): 660 s on 16 vCPUs (Intel Xeon).", "r²SCAN+rVV10 relaxation in our DFT code (111 atoms): 815 s on 60 vCPUs (AMD EPYC).", "r²SCAN+rVV10 single points on the whole and its two parts in our DFT code (111 atoms): 144 s on 60 vCPUs (AMD EPYC)."]}